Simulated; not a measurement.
{"formula": "YMnTeO6", "space_group": "C2/c", "property": "band gap", "method": {"name": "HSE06, without phonons or spin–orbit coupling, but for the values that name the coupling", "program": "dft", "known_error": "In our tests on 44 magnetic insulators of 3d metals, HSE06 missed the measured gap, mostly an edge of absorption, by 0.7 eV on average, and was usually too wide."}, "notes": ["Whether the gap is direct is judged in the zone of the magnetic cell, which is twice as large as the crystal's primitive cell and folds its bands.", "Excitations within a partly filled d shell can absorb light far below this gap.", "That is with the moments along c, and is only an estimate, since a magnet's band edges may be other states in the two methods.", "The remaining notes are on the crystal's structure and ground state.", "r²SCAN+U can choose the wrong magnetic order, or give one to a crystal that really has none.", "With a U, an order of the d orbitals can distort a crystal far more than it really does."], "structure": {"cell": {"a": 5.283, "b": 8.736, "c": 9.715, "beta": 91.46}, "sites": [["Y", "4a", 0, 0, 0], ["Mn", "4e", 0, 0.3294, 0.25], ["Te", "4e", 0, 0.6665, 0.25], ["O", "8f", 0.1361, 0.4978, 0.3592], ["O", "8f", 0.1565, 0.1881, 0.8679], ["O", "8f", 0.1889, 0.1737, 0.3541]], "relaxed_in": "r²SCAN+U (U = 1.7 eV on Mn)", "starting_structure": "a calculated one from the Open Quantum Materials Database"}, "values": {"band_gap_eV": 3.2, "gap_type": "indirect, but nearly direct", "least_direct_gap_eV": 3.22, "band_gap_with_spin_orbit_eV": 3.2, "sizes_of_the_largest_moments_within_atomic_spheres_μB": {"Mn": 3.35}}, "ground_state": {"method": "r²SCAN+U", "program": "dft", "energy_above_hull_meV_per_atom": 0, "band_gap_eV": 1.62, "band_gap_with_spin_orbit_eV": 1.62, "magnetic_order": "antiferromagnetic"}, "notes_on_the_results": {"notes": ["Spin–orbit coupling doesn't change the gap in r²SCAN+U on this structure, and so is taken not to change HSE06's.", "The remaining notes are on the crystal's structure and ground state.", "The crystal's relaxation began in space group P-31c with 18 atoms in the primitive cell, and didn't keep that symmetry."]}, "run_times": {"this_property": ["HSE06 single point with band energies (36 atoms, 16 k-points, bands at 6 k-points, spin-polarised): 7.1 min on 16 vCPUs (Intel Xeon)."]}}